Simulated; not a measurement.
{"formula": "Ir3B2", "space_group": "Fdd2", "property": "Bader charges", "method": {"name": "r²SCAN, with Bader's analysis of the density", "program": "our DFT code", "known_error": "In our tests on over 100 crystals, our DFT code's and VASP's mean charges of an element differed by 0.01 e in the median, and by about 0.3 e at most, in perchlorates, where our DFT code's match a calculation with all the electrons."}, "notes": ["Sites are numbered by element in the order of the structure's list, and are given only where an element's atoms differ by 0.05 e or more.", "A Bader charge is not an oxidation state: in a salt it's usually smaller, and in an alloy it also counts how the atoms share the space.", "Our own script averages the atoms' charges, and gives any maximum of the density on a bond between two like atoms of a non-metal or metalloid to those atoms.", "Electrons between the atoms, as in an electride, count as an atom's unless the density has a maximum there.", "The values leave out spin–orbit coupling."], "caution": "The crystal's structure or ground state is in some doubt; see the notes after the results.", "values": {"mean_charges_e": {"Ir": -0.2, "B": 0.3}, "charges_of_unlike_sites_e": {"Ir1": -0.16, "Ir2": -0.22}, "mean_basin_volumes_Å3": {"Ir": 15.8, "B": 5.9}}, "structure": {"cell": {"a": 10.112, "b": 12.085, "c": 3.888}, "sites": [["Ir", "8a", 0, 0, 0], ["Ir", "16b", 0.0063, 0.1674, 0.4934], ["B", "16b", 0.0852, 0.3304, 0.4964]], "relaxed_in": "r²SCAN", "starting_structure": "a calculated one from the Alexandria database"}, "ground_state": {"method": "r²SCAN", "program": "our DFT code", "energy_above_hull_meV_per_atom": 31, "magnetic_order": "none"}, "notes_on_the_results": {"notes": ["The remaining notes are on the crystal's structure and ground state.", "Another structure of this formula, one built by analogy with a form of RhIr₅B₄, in space group Imma, lies 30 meV per atom below the crystal."]}, "run_times": {"this_property": ["Our DFT code, r²SCAN single point with Bader charges (10 atoms, 900 k-points): 81 s on 4 vCPUs (Intel Xeon)."]}}